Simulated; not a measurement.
{"formula": "Ca3Y3Si4", "space_group": "Amm2", "property": "electric field gradients and quadrupole couplings", "method": {"name": "r²SCAN", "program": "dft", "known_error": "In our tests on 74 crystals, 83 quadrupole couplings of various elements lay typically 10% from the measured ones, and within 25% four times in five, though small ones can be far off."}, "notes": ["The gradients are for atoms at rest. Vzz is the tensor's principal value of largest size. A coupling is the size of eQVzz/h, for the isotope's tabulated quadrupole moment Q (Stone, IAEA, INDC(NDS)-0833, 2021). A site's number counts its element's sites in the structure's order."], "caution": "Some of these results are doubtful; see the notes after them.", "structure": {"cell": {"a": 4.303, "b": 10.605, "c": 10.806}, "sites": [["Ca", "2a", 0, 0, 0], ["Ca", "4e", 0.5, 0.2469, 0.0729], ["Y", "2a", 0, 0, 0.6474], ["Y", "4d", 0, 0.1763, 0.3246], ["Si", "2b", 0.5, 0, 0.2192], ["Si", "2b", 0.5, 0, 0.4407], ["Si", "4e", 0.5, 0.1142, 0.8176]], "relaxed_in": "r²SCAN", "starting_structure": "a guess, made by putting other elements into a known structure and scaling its cell"}, "values": {"sites": {"Ca1": {"Vzz_1e21_V_per_m2": -1.34, "asymmetry": 0.81, "Vzz_axis": "along c", "isotope": "43Ca", "quadrupole_coupling_size_MHz": 1.32, "highest_NQR_line_MHz": 0.263}, "Ca2": {"Vzz_1e21_V_per_m2": 1.19, "asymmetry": 0.93, "Vzz_axis": "along a", "isotope": "43Ca", "quadrupole_coupling_size_MHz": 1.17, "highest_NQR_line_MHz": 0.227}, "Y1": {"Vzz_1e21_V_per_m2": 1.95, "asymmetry": 0.54}, "Y2": {"Vzz_1e21_V_per_m2": 4.38, "asymmetry": 0.47}, "Si1": {"Vzz_1e21_V_per_m2": 2.92, "asymmetry": 0.34}, "Si2": {"Vzz_1e21_V_per_m2": 2.35, "asymmetry": 0.46}, "Si3": {"Vzz_1e21_V_per_m2": 2.55, "asymmetry": 0.34}}}, "ground_state": {"method": "r²SCAN", "program": "dft", "energy_above_hull_meV_per_atom": 60, "magnetic_order": "none"}, "notes_on_the_results": {"notes": ["At Y1, Y2, Si1, Si2 and Si3, a coarser mesh of k-points may change the gradient by up to a quarter, or by 0.04 × 10²¹ V/m² where it is small.", "Where the asymmetry is near 1, Vzz's sign and axis say little."]}, "run_times": {"this_property": ["r²SCAN single point with electric field gradients, 2 runs (10 atoms): 15 s (720 k-points) and 28 s (1,620 k-points) on 16 vCPUs (AMD EPYC)."]}}